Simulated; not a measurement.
{"formula": "HfRh3", "space_group": "Pm-3m", "property": "surface energy and work function", "of": {"face": "(1 1 1)", "termination": "HfRh3, with HfRh3 at 2.26 Å beneath it as cut"}, "method": {"name": "r²SCAN on a slab", "program": "dft", "known_error": "In our r²SCAN tests, work functions were 0.2 eV too low on average and up to 0.7 (37 faces of 16 crystals), and five elements' mean surface energies within 21% of measurement; compounds' are untested."}, "notes": ["The surface stress is rough: in our test on one face of a metal, it went from 0.8 to 1.9 N/m with the mesh and the thickness.", "The cut breaks 22.6 Hf–Rh (2.77 Å) and 22.6 Rh–Rh (2.77 Å) bonds per nm², for the two new faces together.", "The slab is bare and stoichiometric. A learned potential (PET-OMat) chose its cut and starting positions, from which r²SCAN relaxed it. A reconstruction may have been missed, and no other thickness was tried.", "The values leave out spin–orbit coupling."], "structure": {"cell": {"a": 3.916}, "sites": [["Hf", "1a", 0, 0, 0], ["Rh", "3c", 0, 0.5, 0.5]], "relaxed_in": "r²SCAN", "starting_structure": "a measured one from the Crystallography Open Database", "slab": {"atoms": 28, "thickness_A": 15.8, "surface_cell": {"a": 5.54, "b": 5.54, "gamma": 60.0}}}, "values": {"surface_energy_J_per_m2": 2.32, "work_function_eV": 4.53, "tensile_surface_stress_averaged_over_directions_N_per_m": 1.7, "outer_atoms_move_out_from_slab_middle_A": {"Rh": -0.05, "Hf": -0.11}}, "ground_state": {"method": "r²SCAN", "program": "dft", "energy_above_hull_meV_per_atom": 0, "magnetic_order": "none"}, "run_times": {"this_property": ["The learned potential PET-OMat, first guess at the structure, which DFT may not use (4 atoms): 13 s on 4 vCPUs (AMD EPYC).", "The learned potential PET-OMat, screening and relaxations of candidate slabs, 3 runs (at most 112 atoms): from 30 s (1 face) to 79 s (8 faces) on 16 vCPUs (AMD EPYC), summing to 2.4 min.", "r²SCAN relaxation in a fixed cell, 4 runs (cell with vacuum): from 19 s (16 atoms, 100 k-points, 5 steps) to 86 s (48 atoms, 35 k-points, 6 steps) on 16 vCPUs (AMD EPYC), summing to 2.9 min.", "r²SCAN single point, 3 runs (cell with vacuum): from 26 s (28 atoms, 100 k-points) to 86 s (48 atoms, 70 k-points) on 16 vCPUs (AMD EPYC), summing to 2.8 min.", "r²SCAN single point, 5 runs: from 16 s (4 atoms, 3,332 k-points) to 47 s (16 atoms, 196 k-points, cell with vacuum) on 4 vCPUs (AMD EPYC), summing to 2.9 min.", "Together these used 2.4 vCPU-hours.", "These runs were for 4 cuts of its faces together."]}}